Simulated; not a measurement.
{"formula": "MgInRhO4", "space_group": "P4_122", "property": "lattice thermal conductivity", "of": {"temperature_K": 300}, "method": {"name": "the phonons' Boltzmann equation with three-phonon, four-phonon and isotope scattering, and wave-like tunnelling between branches, on forces from r²SCAN", "program": "The DFT code, phono3py 4.13 and FourPhonon 1.3, with our own scripts for the force constants", "known_error": "In our test of r²SCAN near 300 K on 44 crystals that are bonded in three dimensions, it lay typically 13% above single crystals' measured values and 50% above polycrystals', and one in ten was off by a factor of 2."}, "notes": ["The conductivity is a mean over directions, for the perfect lattice as it is at 0 K, whether or not that survives to this temperature.", "The force constants were fitted to the forces in 50 randomly displaced supercells, with Born charges found by perturbation theory with r²SCAN.", "The strongest bonds set the cubic forces' share, which says little of a loosely held atom.", "The carriers' medians are weighted by the heat that each mode carries, and that of the free path needn't be the product of the other two. These medians follow whichever modes still carry the heat, so more scattering can raise them.", "Branches are counted from the lowest at each wavevector.", "The phonons' mesh has 245 wavevectors, and a listed mode's share of the heat is that of all its equivalent wavevectors together. The modes nearest Γ also stand for the longer waves that the mesh misses, so their shares, and those of the lowest frequencies, depend on the mesh.", "Tunnelling between branches is in the conductivity, and is left out of the shares of the heat and of the medians.", "The crystal is taken as perfectly ordered, and any mixing of its elements on one kind of site, as in a solid solution, would usually lower the conductivity, and greatly if their masses differ widely.", "Wavevectors q are in the reciprocal axes of the conventional cell.", "The remaining notes are on the crystal's structure and ground state.", "The gap of an oxide of Zn, Cd, In or tetravalent Sn in r²SCAN is often half the real one."], "structure": {"cell": {"a": 6.128, "c": 8.687}, "sites": [["Mg", "4a", 0, 0.2445, 0], ["In", "4c", 0.2524, 0.2524, 0.375], ["Rh", "4b", 0.5, 0.2461, 0], ["O", "8d", 0.0214, 0.253, 0.7613], ["O", "8d", 0.2516, 0.4725, 0.9852]], "relaxed_in": "r²SCAN", "starting_structure": "a calculated one from the Open Quantum Materials Database"}, "values": {"conductivity_W_per_m_K": 24, "conductivity_by_axis_W_per_m_K": {"a": 22, "b": 22, "c": 26}, "isotopically_pure_conductivity_W_per_m_K": 24, "conductivity_in_100_nm_grains_W_per_m_K": 9.3, "conductivity_by_axis_within_one_100_nm_grain_W_per_m_K": {"a": 8.8, "b": 8.8, "c": 10}, "frequency_below_which_heat_is_carried_in_100_nm_grains_cm-1": {"50%": 84, "90%": 215}, "percent_of_heat_by_the_lowest_three_branches_in_100_nm_grains": 58, "lattice_thermal_diffusivity_mm2_per_s": 9.0, "isochoric_heat_capacity_MJ_per_m3_K": 2.66, "heat_carriers": {"median_free_path_nm": 170, "median_speed_km_per_s": 3.3, "median_lifetime_ps": 53, "percent_of_heat_capacity_that_carries_half_the_heat": 0.67}, "frequency_below_which_heat_is_carried_cm-1": {"50%": 62, "90%": 121}, "percent_of_heat_by_frequency_cm-1": {"0 to 40": 24, "40 to 60": 25, "60 to 80": 21, "80 to 100": 14, "100 to 120": 6, "120 to 140": 2, "140 to 160": 2, "160 to 180": 1, "180 to 200": 1, "over 200": 5}, "percent_of_heat_by_branch": {"1": 20, "2": 37, "3": 22, "4": 5, "5": 3, "6": 1, "7 to 84": 11}, "modes_that_carry_the_most_heat": [{"branch": 2, "at": "q = (1/7, 0, 0)", "equivalent_wavevectors": 4, "frequency_cm-1": 27, "speed_km_per_s": 3.4, "lifetime_ps": 320, "percent_of_heat": 6.2}, {"branch": 3, "at": "q = (1/7, 0, 0)", "equivalent_wavevectors": 4, "frequency_cm-1": 49, "speed_km_per_s": 6.2, "lifetime_ps": 93, "percent_of_heat": 5.8}, {"branch": 3, "at": "q = (1/7, 0, 1/5)", "equivalent_wavevectors": 8, "frequency_cm-1": 71, "speed_km_per_s": 6.2, "lifetime_ps": 54, "percent_of_heat": 5.8}, {"branch": 2, "at": "q = (0, 0, 1/5)", "equivalent_wavevectors": 2, "frequency_cm-1": 26, "speed_km_per_s": 3.4, "lifetime_ps": 370, "percent_of_heat": 3.4}, {"branch": 2, "at": "q = (1/7, 1/7, 1/5)", "equivalent_wavevectors": 8, "frequency_cm-1": 45, "speed_km_per_s": 3.3, "lifetime_ps": 120, "percent_of_heat": 3.4}, {"branch": 1, "at": "q = (0, 0, 1/5)", "equivalent_wavevectors": 2, "frequency_cm-1": 25, "speed_km_per_s": 3.4, "lifetime_ps": 350, "percent_of_heat": 3.2}, {"branch": 2, "at": "q = (1/7, 0, 1/5)", "equivalent_wavevectors": 8, "frequency_cm-1": 32, "speed_km_per_s": 3.0, "lifetime_ps": 110, "percent_of_heat": 2.8}, {"branch": 1, "at": "q = (1/7, 1/7, 0)", "equivalent_wavevectors": 4, "frequency_cm-1": 37, "speed_km_per_s": 3.3, "lifetime_ps": 160, "percent_of_heat": 2.4}], "heat_capacity_weighted_anharmonic_linewidth_percent_of_frequency": 0.7, "cubic_forces_at_classical_thermal_displacements_percent_of_harmonic": 16, "four_phonon_percent_of_heat_carrying_phonons_scattering": 3, "tunnelling_percent_of_conductivity": 1}, "ground_state": {"method": "r²SCAN", "program": "dft", "energy_above_hull_meV_per_atom": 9, "magnetic_order": "none"}, "notes_on_the_results": {"notes": ["The conductivity would be 3% higher without four-phonon scattering, and unchanged in the relaxation-time approximation.", "Our own correction for the longest sound waves, which phono3py's mesh samples poorly, gives 17% of the conductivity.", "The grains' walls are taken to scatter every phonon. The conductivity in grains includes 0.33 W/(m K) of tunnelling, which was calculated again with the walls' scattering added to the modes' widths. The values by axis within one grain include tunnelling.", "By the fitted force constants, the lowest optical mode at Γ is 102 cm⁻¹, moving the atoms mostly perpendicular to c, with 60% of its kinetic energy on In, 24% on Rh and 12% on O; and the lowest mode of the waves that double the cell, at Z, is 63 cm⁻¹, moving the atoms mostly perpendicular to c, with 43% of its kinetic energy on In, 31% on Rh and 19% on O. A mode can be low because its atoms are heavy, so these shares needn't show which atom is held most loosely.", "A separate calculation of its harmonic spectrum, by frozen waves, found no imaginary mode at its own wavevectors."]}, "run_times": {"this_property": ["Drawing of randomly displaced supercells: 3 s on 4 vCPUs (AMD EPYC).", "r²SCAN single point, 54 runs: from 10 s (84 atoms, 2×2×2 k-mesh) to 2.8 min (140 atoms, 12 k-points) on 16 vCPUs, summing to 35 min.", "r²SCAN DFPT permittivity and Born charges with their ground state (28 atoms, 64 k-points, further k-points of its own for the field's response): 38 s on 16 vCPUs (AMD EPYC).", "phono3py and FourPhonon, phonon Boltzmann transport with three-phonon scattering and randomly sampled four-phonon processes, after a fit of force constants to given forces (28 atoms, 245 three-phonon q-points): 4.4 min on 16 vCPUs (AMD EPYC).", "Together these used 11 vCPU-hours."]}}